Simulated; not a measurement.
{"material": "amorphous Al₂Ti₂O₇ on SiGe", "family": "amorphous insulators on silicon, germanium and other cubic channels", "design": {"channel": "SiGe", "host": "Al", "guest": "Ti", "share": 0.5, "nitrogen": 0}, "what": "one periodic stack of amorphous Al₂Ti₂O₇ and SiGe(001), with two interfaces", "formula": "Al24Ti24Ge44O100Si44", "method": "A stack is periodic, with two abrupt interfaces on SiGe(001), and has no native oxide, interlayer, hydrogen or fixed charge. The insulator has just enough extra anions to take the electrons of the faces' cut bonds. The channel is an unstrained, ordered cell of eight atoms, and not a random alloy. The insulator was melted and quenched between the faces by the learned potential PET-MAD, with every mass set to 25 u, under restraints that keep the channel whole, its back bonds free of anions, the anions apart and the film unpolarised. Then r²SCAN relaxed it for up to about eight steps at one k-point, with the channel's inner planes held, and lined up the two sides by the potentials at their atoms. The insulator's edges are medians over 6 cells of the glass alone, which PET-MAD quenched and r²SCAN relaxed. They are from PBE0 with 1/ε∞ of exact exchange, in one snapshot of PET-MAD's zero-point and 300 K vibrations. The channel's edges are HSE06's at r²SCAN's lattice, with the valence edge raised as spin–orbit coupling raises r²SCAN's. The code is our DFT code, but for the channel's lattice and spin–orbit shift and the glass's ε∞, which are VASP's.", "check_against_measurements": {"summary": "This method failed its check, against internal photoemission from one group on 12 channels and photoemission from seven groups on silicon. Between channels, a change in the insulator's conduction edge over the channel's valence edge was 0.68 eV off (root mean square), where 0.5 was allowed and predicting no change gives 0.70. A change of insulator was 0.69 eV off for electrons, against 0.64, and 0.87 for holes, against 0.92. Without silica, both were about twice as far off as predicting no change. Against internal photoemission, the conduction edges of insulators other than silica lay 0.5 eV too low on silicon, on average, and 0.5 eV too high on germanium. Barriers for holes were 0.7 eV too high on average, and Al₂O₃'s and HfO₂'s on silicon 0.9 to 2.3 eV too high. Nine of the alloy channels weren't compared, SiGe among them. The channel's gap, which the barrier for electrons subtracts, is unchecked, as are the density, the permittivity and the bonds.", "properties": {}}, "caveats": ["The potential feels no long-range field, and it sets where the ions near the interface end up, and so the interface's dipole. Melting eight pairs again in r²SCAN moved their mean barriers by up to 0.7 eV, and the standard errors leave that out.", "A stack has a gap if r²SCAN gives it over 0.3 eV at its one k-point. The others are averaged in, and the mean is unsound if they are the majority.", "By our own rule, a cell is partly crystallised if its cations' strongest Bragg peak is over half a perfect crystal's. Glassy ones have 0.15 to 0.4 of it, and some lie between.", "The hybrid's gaps of these glasses can miss those of real films by about 2 eV either way. Silica's is 9.9 eV against a measured 8.9 (Afanas'ev and Stesmans, 2000)."], "this_stack": {"electron_barrier_ev": 0.851, "hole_barrier_ev": 3.839, "r2scan_gap_at_one_k_point_ev": 0.49}, "mean_of_all_stacks": {"electron_barrier_ev": 1.035, "hole_barrier_ev": 3.654, "percent_with_a_gap": 80.0}, "partly_crystallised": false, "strongest_bragg_peak_of_the_cations": 0.212, "mean_atom_of_the_channel_faces": {"bonds_to_insulator_anions": 1.938, "bonds_to_insulator_cations": 0.0, "bonds_along_the_face": 0.0, "share_with_under_four_bonds": 0.062}, "largest_force_left_ev_angstrom": 0.049, "quench_ps": 13.8, "structure_from_learned_potential": {"lattice_angstrom": [[11.106, 0.0, 0.0], [0.0, 11.106, 0.0], [0.0, 0.0, 33.193]], "sites_fractional": [["Si", 0.9804, 0.9835, 0.4103], ["Ge", 0.2869, 0.2781, 0.4188], ["Si", 0.006, 0.4954, 0.4094], ["Ge", 0.2039, 0.7089, 0.421], ["Si", 0.4989, 0.9793, 0.4233], ["Ge", 0.7927, 0.288, 0.4298], ["Si", 0.4999, 0.4875, 0.4262], ["Ge", 0.7847, 0.7681, 0.4109], ["Si", 0.1355, 0.3706, 0.3734], ["Ge", 0.4005, 0.1281, 0.3797], ["Si", 0.1222, 0.8674, 0.3748], ["Ge", 0.3816, 0.6224, 0.3823], ["Si", 0.6341, 0.3806, 0.3809], ["Ge", 0.8754, 0.1381, 0.3762], ["Si", 0.6226, 0.8735, 0.3764], ["Ge", 0.8883, 0.6243, 0.3691], ["Si", 0.007, 0.2494, 0.3339], ["Ge", 0.2547, 0.0044, 0.3379], ["Si", 0.008, 0.7529, 0.3308], ["Ge", 0.255, 0.5059, 0.335], ["Si", 0.5136, 0.2563, 0.3364], ["Ge", 0.7461, 0.006, 0.3356], ["Si", 0.4999, 0.7474, 0.3364], ["Ge", 0.7454, 0.5015, 0.3344], ["Si", 0.1223, 0.125, 0.2928], ["Ge", 0.3778, 0.375, 0.2928], ["Si", 0.1223, 0.625, 0.2928], ["Ge", 0.3778, 0.875, 0.2928], ["Si", 0.6223, 0.125, 0.2928], ["Ge", 0.8778, 0.375, 0.2928], ["Si", 0.6223, 0.625, 0.2928], ["Ge", 0.8778, 0.875, 0.2928], ["Si", 0.0027, 0.0, 0.2509], ["Ge", 0.2472, 0.25, 0.2509], ["Si", 0.0027, 0.5, 0.2509], ["Ge", 0.2472, 0.75, 0.2509], ["Si", 0.5027, 0.0, 0.2509], ["Ge", 0.7472, 0.25, 0.2509], ["Si", 0.5027, 0.5, 0.2509], ["Ge", 0.7472, 0.75, 0.2509], ["Si", 0.1223, 0.375, 0.2091], ["Ge", 0.3778, 0.125, 0.2091], ["Si", 0.1223, 0.875, 0.2091], ["Ge", 0.3778, 0.625, 0.2091], ["Si", 0.6223, 0.375, 0.2091], ["Ge", 0.8778, 0.125, 0.2091], ["Si", 0.6223, 0.875, 0.2091], ["Ge", 0.8778, 0.625, 0.2091], ["Si", 0.0027, 0.25, 0.1673], ["Ge", 0.2472, 0.0, 0.1673], ["Si", 0.0027, 0.75, 0.1673], ["Ge", 0.2472, 0.5, 0.1673], ["Si", 0.5027, 0.25, 0.1673], ["Ge", 0.7472, 0.0, 0.1673], ["Si", 0.5027, 0.75, 0.1673], ["Ge", 0.7472, 0.5, 0.1673], ["Si", 0.1223, 0.125, 0.1255], ["Ge", 0.3778, 0.375, 0.1255], ["Si", 0.1223, 0.625, 0.1255], ["Ge", 0.3778, 0.875, 0.1255], ["Si", 0.6223, 0.125, 0.1255], ["Ge", 0.8778, 0.375, 0.1255], ["Si", 0.6223, 0.625, 0.1255], ["Ge", 0.8778, 0.875, 0.1255], ["Si", 0.9968, 0.0054, 0.0825], ["Ge", 0.244, 0.2503, 0.0859], ["Si", 0.9994, 0.5025, 0.083], ["Ge", 0.2449, 0.7519, 0.0813], ["Si", 0.5001, 0.003, 0.0835], ["Ge", 0.7428, 0.2514, 0.0804], ["Si", 0.4981, 0.5033, 0.0826], ["Ge", 0.75, 0.7488, 0.0841], ["Si", 0.1151, 0.3673, 0.0446], ["Ge", 0.3736, 0.1318, 0.0438], ["Si", 0.1125, 0.8772, 0.0405], ["Ge", 0.3769, 0.6294, 0.0387], ["Si", 0.6079, 0.3737, 0.0385], ["Ge", 0.8727, 0.1273, 0.0372], ["Si", 0.6222, 0.8749, 0.0443], ["Ge", 0.8781, 0.6271, 0.0398], ["Si", 0.0225, 0.2312, 0.9984], ["Ge", 0.2285, 0.0234, 0.0016], ["Si", 0.9675, 0.7815, 0.9982], ["Ge", 0.2497, 0.4806, 0.0037], ["Si", 0.4557, 0.274, 0.9973], ["Ge", 0.7476, 0.9835, 0.9953], ["Si", 0.5306, 0.7368, 0.0011], ["Ge", 0.725, 0.518, 0.0001], ["O", 0.8588, 0.6225, 0.7552], ["Al", 0.527, 0.0744, 0.7751], ["Al", 0.4225, 0.6959, 0.5987], ["O", 0.3852, 0.5316, 0.8734], ["Al", 0.6682, 0.6427, 0.4909], ["Ti", 0.101, 0.5881, 0.8381], ["Al", 0.5798, 0.1976, 0.7015], ["O", 0.1734, 0.738, 0.6489], ["O", 0.8685, 0.986, 0.7387], ["O", 0.8807, 0.889, 0.4268], ["O", 0.1609, 0.5211, 0.9623], ["O", 0.7054, 0.0031, 0.9439], ["Ti", 0.4117, 0.2045, 0.6059], ["O", 0.5292, 0.8246, 0.5956], ["O", 0.1516, 0.9474, 0.7508], ["O", 0.3966, 0.3884, 0.4362], ["Al", 0.1294, 0.1225, 0.4821], ["Al", 0.1212, 0.2774, 0.6291], ["Ti", 0.0105, 0.9223, 0.7167], ["O", 0.4151, 0.9932, 0.7498], ["O", 0.6624, 0.9876, 0.776], ["Ti", 0.7389, 0.2372, 0.8506], ["Al", 0.3833, 0.8612, 0.9327], ["Ti", 0.4211, 0.9045, 0.8436], ["O", 0.2971, 0.7275, 0.727], ["O", 0.6092, 0.8923, 0.853], ["Al", 0.3078, 0.7668, 0.6748], ["Al", 0.5403, 0.3707, 0.7877], ["Al", 0.6922, 0.6033, 0.7521], ["Ti", 0.9996, 0.2459, 0.5625], ["O", 0.1205, 0.337, 0.5798], ["O", 0.0969, 0.589, 0.432], ["O", 0.0273, 0.7572, 0.72], ["O", 0.3607, 0.9189, 0.6717], ["O", 0.0072, 0.642, 0.5804], ["O", 0.7755, 0.7288, 0.6001], ["Al", 0.3862, 0.1114, 0.9261], ["O", 0.2318, 0.225, 0.4637], ["O", 0.7444, 0.5995, 0.5366], ["O", 0.5471, 0.4872, 0.6603], ["O", 0.4736, 0.7935, 0.8008], ["O", 0.1604, 0.6479, 0.8864], ["Al", 0.8839, 0.6763, 0.7029], ["Ti", 0.8746, 0.6767, 0.808], ["O", 0.0226, 0.7392, 0.9562], ["O", 0.4505, 0.3567, 0.5908], ["O", 0.3747, 0.9148, 0.4361], ["O", 0.299, 0.9921, 0.9527], ["O", 0.2257, 0.7566, 0.4704], ["Ti", 0.7824, 0.3125, 0.7483], ["O", 0.4965, 0.8263, 0.9657], ["O", 0.4206, 0.6836, 0.6516], ["O", 0.2579, 0.6505, 0.7981], ["Ti", 0.5662, 0.9411, 0.5176], ["Ti", 0.5557, 0.9344, 0.6416], ["Al", 0.3029, 0.2635, 0.6823], ["O", 0.7246, 0.9727, 0.6228], ["O", 0.0574, 0.0497, 0.4434], ["O", 0.4013, 0.3212, 0.8169], ["O", 0.6446, 0.0446, 0.5472], ["O", 0.1951, 0.9249, 0.5892], ["O", 0.9634, 0.2945, 0.9599], ["O", 0.528, 0.6337, 0.7325], ["O", 0.9252, 0.3696, 0.733], ["Ti", 0.0266, 0.4352, 0.6952], ["Al", 0.1539, 0.0057, 0.8025], ["Al", 0.1442, 0.6603, 0.9407], ["O", 0.4454, 0.5131, 0.7896], ["Ti", 0.8453, 0.0283, 0.8023], ["O", 0.4651, 0.9901, 0.9022], ["O", 0.6617, 0.2783, 0.6146], ["O", 0.8265, 0.8419, 0.8135], ["O", 0.842, 0.3181, 0.8823], ["Al", 0.2974, 0.8893, 0.4811], ["O", 0.3061, 0.1846, 0.8891], ["O", 0.2107, 0.1508, 0.8058], ["O", 0.7773, 0.0583, 0.8529], ["O", 0.1796, 0.4531, 0.8295], ["O", 0.3997, 0.9117, 0.5238], ["O", 0.96, 0.5647, 0.6747], ["O", 0.7307, 0.6147, 0.6956], ["Ti", 0.58, 0.4373, 0.6117], ["O", 0.8506, 0.8323, 0.6818], ["O", 0.7283, 0.2535, 0.7019], ["O", 0.8383, 0.1869, 0.5857], ["O", 0.2888, 0.7267, 0.9422], ["O", 0.6238, 0.1781, 0.8883], ["O", 0.9803, 0.8752, 0.6095], ["O", 0.1244, 0.5297, 0.7335], ["Al", 0.8578, 0.3611, 0.9307], ["O", 0.0576, 0.1389, 0.6062], ["Al", 0.8338, 0.8528, 0.6271], ["O", 0.7699, 0.466, 0.9525], ["O", 0.3534, 0.1298, 0.5631], ["O", 0.3962, 0.7894, 0.8826], ["Ti", 0.7146, 0.9168, 0.7175], ["O", 0.9993, 0.0133, 0.8112], ["O", 0.5326, 0.0857, 0.6165], ["O", 0.0266, 0.1846, 0.5151], ["O", 0.8106, 0.1974, 0.7914], ["O", 0.2635, 0.1543, 0.7163], ["O", 0.6163, 0.7767, 0.5199], ["O", 0.5758, 0.998, 0.4651], ["Al", 0.3401, 0.4651, 0.8296], ["O", 0.3592, 0.3761, 0.9841], ["Ti", 0.6458, 0.0223, 0.8934], ["Ti", 0.8266, 0.3343, 0.6158], ["O", 0.2797, 0.701, 0.5776], ["Ti", 0.1452, 0.6734, 0.7515], ["O", 0.2668, 0.9275, 0.8305], ["O", 0.8623, 0.8742, 0.9873], ["O", 0.9367, 0.5721, 0.845], ["O", 0.9664, 0.3293, 0.648], ["O", 0.5411, 0.5961, 0.5839], ["Ti", 0.5747, 0.6409, 0.6808], ["O", 0.2683, 0.2024, 0.6339], ["O", 0.6417, 0.3373, 0.8264], ["O", 0.6942, 0.6548, 0.8065], ["Al", 0.6461, 0.7137, 0.5701], ["O", 0.6687, 0.4402, 0.7574], ["O", 0.0435, 0.7042, 0.7977], ["O", 0.754, 0.4903, 0.6146], ["O", 0.6168, 0.8162, 0.6743], ["O", 0.5465, 0.2235, 0.7555], ["O", 0.1245, 0.1357, 0.9835], ["O", 0.9101, 0.4086, 0.432], ["O", 0.2055, 0.9995, 0.5052], ["Ti", 0.403, 0.6688, 0.7725], ["Al", 0.6913, 0.1146, 0.5946], ["Ti", 0.291, 0.0002, 0.7178], ["O", 0.4582, 0.2552, 0.6745], ["O", 0.479, 0.1896, 0.959], ["Ti", 0.6587, 0.8217, 0.8061], ["O", 0.605, 0.036, 0.6953], ["O", 0.5625, 0.5516, 0.4646], ["O", 0.6889, 0.7872, 0.747], ["Ti", 0.1338, 0.7483, 0.5976], ["O", 0.4628, 0.0726, 0.824], ["O", 0.8993, 0.4019, 0.5685], ["O", 0.7653, 0.6949, 0.4559], ["Al", 0.2837, 0.9959, 0.5523], ["Ti", 0.3358, 0.1821, 0.8364], ["O", 0.6234, 0.635, 0.9848], ["Al", 0.0807, 0.9922, 0.6205], ["O", 0.1764, 0.3611, 0.6747], ["Ti", 0.8609, 0.5696, 0.5766], ["Al", 0.3237, 0.6549, 0.8936], ["O", 0.0865, 0.9864, 0.6747]]}, "structure_after_r2scan": {"lattice_angstrom": [[11.106, 0.0, 0.0], [0.0, 11.106, 0.0], [0.0, 0.0, 33.193]], "sites_fractional": [["Si", 0.9771, 0.9873, 0.4117], ["Ge", 0.2835, 0.2812, 0.42], ["Si", 0.0041, 0.4985, 0.4116], ["Ge", 0.1998, 0.712, 0.4231], ["Si", 0.4923, 0.9817, 0.4226], ["Ge", 0.7935, 0.2957, 0.4374], ["Si", 0.4968, 0.4878, 0.426], ["Ge", 0.7829, 0.7717, 0.4126], ["Si", 0.1311, 0.3717, 0.3751], ["Ge", 0.3964, 0.1324, 0.3801], ["Si", 0.1206, 0.871, 0.3748], ["Ge", 0.3779, 0.6242, 0.3816], ["Si", 0.6364, 0.3772, 0.3807], ["Ge", 0.8651, 0.1465, 0.3776], ["Si", 0.6204, 0.8738, 0.3777], ["Ge", 0.885, 0.6265, 0.3709], ["Si", 0.0045, 0.2484, 0.3349], ["Ge", 0.2548, 0.0048, 0.3379], ["Si", 0.0069, 0.7518, 0.3318], ["Ge", 0.252, 0.5032, 0.3356], ["Si", 0.5128, 0.257, 0.3364], ["Ge", 0.7462, 0.0052, 0.3364], ["Si", 0.5002, 0.7479, 0.3365], ["Ge", 0.7456, 0.5012, 0.3348], ["Si", 0.1223, 0.125, 0.2928], ["Ge", 0.3778, 0.375, 0.2928], ["Si", 0.1223, 0.625, 0.2928], ["Ge", 0.3778, 0.875, 0.2928], ["Si", 0.6223, 0.125, 0.2928], ["Ge", 0.8778, 0.375, 0.2928], ["Si", 0.6223, 0.625, 0.2928], ["Ge", 0.8778, 0.875, 0.2928], ["Si", 0.0027, 0.0, 0.2509], ["Ge", 0.2472, 0.25, 0.2509], ["Si", 0.0027, 0.5, 0.2509], ["Ge", 0.2472, 0.75, 0.2509], ["Si", 0.5027, 0.0, 0.2509], ["Ge", 0.7472, 0.25, 0.2509], ["Si", 0.5027, 0.5, 0.2509], ["Ge", 0.7472, 0.75, 0.2509], ["Si", 0.1223, 0.375, 0.2091], ["Ge", 0.3778, 0.125, 0.2091], ["Si", 0.1223, 0.875, 0.2091], ["Ge", 0.3778, 0.625, 0.2091], ["Si", 0.6223, 0.375, 0.2091], ["Ge", 0.8778, 0.125, 0.2091], ["Si", 0.6223, 0.875, 0.2091], ["Ge", 0.8778, 0.625, 0.2091], ["Si", 0.0027, 0.25, 0.1673], ["Ge", 0.2472, 0.0, 0.1673], ["Si", 0.0027, 0.75, 0.1673], ["Ge", 0.2472, 0.5, 0.1673], ["Si", 0.5027, 0.25, 0.1673], ["Ge", 0.7472, 0.0, 0.1673], ["Si", 0.5027, 0.75, 0.1673], ["Ge", 0.7472, 0.5, 0.1673], ["Si", 0.1223, 0.125, 0.1255], ["Ge", 0.3778, 0.375, 0.1255], ["Si", 0.1223, 0.625, 0.1255], ["Ge", 0.3778, 0.875, 0.1255], ["Si", 0.6223, 0.125, 0.1255], ["Ge", 0.8778, 0.375, 0.1255], ["Si", 0.6223, 0.625, 0.1255], ["Ge", 0.8778, 0.875, 0.1255], ["Si", 0.9977, 0.0031, 0.0828], ["Ge", 0.2452, 0.2485, 0.0864], ["Si", 0.001, 0.5005, 0.0836], ["Ge", 0.2469, 0.7494, 0.082], ["Si", 0.5024, 0.0001, 0.0842], ["Ge", 0.7449, 0.2491, 0.0813], ["Si", 0.4995, 0.5009, 0.0827], ["Ge", 0.751, 0.7479, 0.0845], ["Si", 0.1166, 0.3659, 0.0449], ["Ge", 0.3751, 0.1265, 0.045], ["Si", 0.1129, 0.8724, 0.0413], ["Ge", 0.378, 0.6268, 0.0388], ["Si", 0.6109, 0.3686, 0.0394], ["Ge", 0.8739, 0.125, 0.0373], ["Si", 0.6224, 0.8723, 0.0442], ["Ge", 0.8784, 0.6233, 0.0406], ["Si", 0.0256, 0.2284, 0.9996], ["Ge", 0.229, 0.0185, 0.0041], ["Si", 0.9678, 0.7759, 0.9998], ["Ge", 0.2545, 0.4743, 0.0047], ["Si", 0.4596, 0.2672, 0.9996], ["Ge", 0.7515, 0.9778, 0.9966], ["Si", 0.5334, 0.7313, 0.002], ["Ge", 0.7278, 0.5117, 0.0017], ["O", 0.8527, 0.6189, 0.7554], ["Al", 0.5211, 0.0704, 0.7769], ["Al", 0.4172, 0.7033, 0.5995], ["O", 0.3837, 0.5278, 0.873], ["Al", 0.6631, 0.6454, 0.4904], ["Ti", 0.0979, 0.5826, 0.8386], ["Al", 0.5734, 0.195, 0.7024], ["O", 0.1611, 0.7332, 0.6491], ["O", 0.8604, 0.9798, 0.7406], ["O", 0.8792, 0.8926, 0.4285], ["O", 0.17, 0.511, 0.9617], ["O", 0.7056, 0.9996, 0.9446], ["Ti", 0.4067, 0.2064, 0.609], ["O", 0.5292, 0.8271, 0.5963], ["O", 0.1406, 0.9446, 0.753], ["O", 0.3927, 0.3917, 0.4374], ["Al", 0.1281, 0.1256, 0.483], ["Al", 0.1143, 0.2768, 0.6304], ["Ti", 0.0013, 0.9196, 0.7176], ["O", 0.4106, 0.9898, 0.7516], ["O", 0.6558, 0.9827, 0.7769], ["Ti", 0.7333, 0.2315, 0.852], ["Al", 0.3826, 0.8543, 0.9341], ["Ti", 0.4166, 0.8972, 0.8443], ["O", 0.2886, 0.7159, 0.7278], ["O", 0.6038, 0.8859, 0.8534], ["Al", 0.2927, 0.7655, 0.6762], ["Al", 0.5357, 0.3655, 0.7887], ["Al", 0.686, 0.5992, 0.7522], ["Ti", 0.9963, 0.2482, 0.563], ["O", 0.1161, 0.3382, 0.5814], ["O", 0.0943, 0.5929, 0.4343], ["O", 0.021, 0.7537, 0.7208], ["O", 0.3228, 0.9202, 0.6766], ["O", 0.0001, 0.6429, 0.581], ["O", 0.7701, 0.7303, 0.6001], ["Al", 0.3878, 0.1043, 0.9289], ["O", 0.2335, 0.226, 0.4656], ["O", 0.7355, 0.6, 0.5369], ["O", 0.5388, 0.4912, 0.6597], ["O", 0.4678, 0.7856, 0.8013], ["O", 0.1573, 0.6402, 0.8871], ["Al", 0.8775, 0.6737, 0.7033], ["Ti", 0.869, 0.6701, 0.8087], ["O", 0.0226, 0.7266, 0.9585], ["O", 0.4376, 0.3606, 0.5941], ["O", 0.3683, 0.9194, 0.4373], ["O", 0.3018, 0.9854, 0.9553], ["O", 0.2226, 0.7587, 0.4727], ["Ti", 0.775, 0.308, 0.7493], ["O", 0.4992, 0.8151, 0.9648], ["O", 0.4122, 0.6919, 0.6525], ["O", 0.2507, 0.6458, 0.7991], ["Ti", 0.5618, 0.9438, 0.5164], ["Ti", 0.5741, 0.9382, 0.6388], ["Al", 0.2947, 0.262, 0.6843], ["O", 0.7299, 0.9738, 0.6215], ["O", 0.056, 0.0529, 0.4445], ["O", 0.3997, 0.3142, 0.819], ["O", 0.6379, 0.0473, 0.5473], ["O", 0.1945, 0.9284, 0.5915], ["O", 0.9662, 0.2863, 0.96], ["O", 0.5221, 0.6297, 0.7332], ["O", 0.9173, 0.3657, 0.7342], ["Ti", 0.0182, 0.4321, 0.6961], ["Al", 0.1463, 0.9997, 0.805], ["Al", 0.1441, 0.6509, 0.942], ["O", 0.4372, 0.505, 0.7892], ["Ti", 0.8391, 0.0241, 0.8036], ["O", 0.4637, 0.983, 0.9037], ["O", 0.6539, 0.284, 0.6121], ["O", 0.8204, 0.8347, 0.8147], ["O", 0.8387, 0.3084, 0.8836], ["Al", 0.2925, 0.8931, 0.482], ["O", 0.3071, 0.1764, 0.8915], ["O", 0.2045, 0.1438, 0.8091], ["O", 0.7717, 0.0523, 0.8539], ["O", 0.176, 0.447, 0.8303], ["O", 0.3964, 0.9143, 0.5248], ["O", 0.9529, 0.5619, 0.6753], ["O", 0.7223, 0.6152, 0.6959], ["Ti", 0.5699, 0.4434, 0.6106], ["O", 0.8451, 0.8295, 0.682], ["O", 0.7213, 0.2518, 0.7025], ["O", 0.8334, 0.1901, 0.5863], ["O", 0.287, 0.7207, 0.9428], ["O", 0.6186, 0.1722, 0.8889], ["O", 0.9798, 0.8752, 0.609], ["O", 0.1119, 0.5238, 0.7361], ["Al", 0.8606, 0.3547, 0.9316], ["O", 0.0514, 0.1398, 0.607], ["Al", 0.8361, 0.849, 0.6272], ["O", 0.7754, 0.4595, 0.9543], ["O", 0.3521, 0.1303, 0.5661], ["O", 0.3924, 0.7844, 0.8833], ["Ti", 0.707, 0.9149, 0.7194], ["O", 0.9923, 0.0088, 0.8141], ["O", 0.5337, 0.089, 0.6183], ["O", 0.0235, 0.1888, 0.5155], ["O", 0.8048, 0.1911, 0.7919], ["O", 0.2554, 0.1592, 0.7201], ["O", 0.61, 0.7788, 0.5199], ["O", 0.5705, 0.0009, 0.4648], ["Al", 0.3362, 0.4576, 0.8304], ["O", 0.3644, 0.3696, 0.9861], ["Ti", 0.6423, 0.0157, 0.8948], ["Ti", 0.8197, 0.3387, 0.6156], ["O", 0.275, 0.7067, 0.5781], ["Ti", 0.1365, 0.6683, 0.7526], ["O", 0.2614, 0.9206, 0.8314], ["O", 0.8641, 0.8685, 0.9869], ["O", 0.933, 0.5651, 0.8452], ["O", 0.9578, 0.3282, 0.6488], ["O", 0.5333, 0.6008, 0.5843], ["Ti", 0.5662, 0.6439, 0.6812], ["O", 0.2609, 0.2, 0.6361], ["O", 0.6389, 0.3343, 0.8273], ["O", 0.6888, 0.6476, 0.8069], ["Al", 0.6416, 0.715, 0.5693], ["O", 0.6624, 0.4363, 0.758], ["O", 0.0375, 0.7016, 0.7991], ["O", 0.7481, 0.4939, 0.615], ["O", 0.6082, 0.8184, 0.6758], ["O", 0.5423, 0.2188, 0.7568], ["O", 0.129, 0.1329, 0.9857], ["O", 0.9107, 0.4152, 0.4371], ["O", 0.2016, 0.0029, 0.5073], ["Ti", 0.3952, 0.662, 0.7727], ["Al", 0.6867, 0.1225, 0.5926], ["Ti", 0.28, 0.0029, 0.722], ["O", 0.4507, 0.2532, 0.6761], ["O", 0.4824, 0.1822, 0.9611], ["Ti", 0.6533, 0.8143, 0.8068], ["O", 0.6041, 0.0353, 0.6952], ["O", 0.559, 0.5544, 0.4643], ["O", 0.6824, 0.7827, 0.7481], ["Ti", 0.128, 0.7498, 0.5975], ["O", 0.459, 0.0672, 0.8259], ["O", 0.8937, 0.4043, 0.5693], ["O", 0.7666, 0.7005, 0.4584], ["Al", 0.2815, 0.9976, 0.5537], ["Ti", 0.332, 0.1753, 0.8388], ["O", 0.626, 0.6284, 0.9868], ["Al", 0.0776, 0.9937, 0.6215], ["O", 0.1684, 0.3601, 0.6759], ["Ti", 0.8549, 0.5721, 0.5762], ["Al", 0.3213, 0.6486, 0.8944], ["O", 0.066, 0.991, 0.6756]]}, "definitions": "The barrier for holes is the channel's valence edge less the insulator's, and that for electrons is the insulator's conduction edge less the channel's. By our own rule, the glass's valence edge passes over one filled level for every 20 anions, which in oxides usually puts it 0.2 to 0.7 eV under the highest, and with nitrogen can put it further. Its conduction edge passes over up to as many empty levels that are spread over fewer than ten atoms.", "run_times": ["r²SCAN and HSE06 on the channel's crystal in our DFT code (8 atoms): 40 s on 16 vCPUs (AMD EPYC).", "melt, quench and vibrations of the glass with PET-MAD, 6 runs (110 atoms): 818 to 1,363 s each on 4 vCPUs (Intel Xeon).", "r²SCAN relaxation of the glass in our DFT code, 6 runs (110 atoms): 114 to 442 s each on 16 vCPUs (AMD EPYC, Intel Xeon).", "levels of the glass in our DFT code, once with HSE06 and twice with dielectric-dependent PBE0, 6 runs (110 atoms): 258 to 387 s each on 16 vCPUs (AMD EPYC, Intel Xeon).", "melt and quench of the insulator on the channel with PET-MAD, 10 runs (236 atoms): 1,101 to 1,605 s each on 16 vCPUs (AMD EPYC).", "r²SCAN relaxation of the stack in our DFT code, 10 runs (236 atoms): 175 to 924 s each on 16 vCPUs (AMD EPYC, Intel Xeon)."]}